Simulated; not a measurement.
{"formula": "Cs2RbRhO2", "space_group": "Pnnm", "property": "relaxed structure and formation energy", "method": {"name": "r²SCAN+rVV10", "program": "dft"}, "notes": ["A learned potential took the relaxation's first steps, and DFT finished it. No distortion of lower symmetry was looked for, except any that an order of spins or orbitals brings, so the crystal may be unstable against one.", "The hull is built from a list of measured and predicted phases of these elements, in the same method. Most of those were relaxed by a learned potential and then loosely by DFT, which in a few left the potential's cell as it was.", "In our tests the cohesive energies of 22 transition metals missed by 0.4 eV per atom on average, and a compound carries its elements' errors in proportion.", "The formation energy is relative to bcc Cs, bcc Rb, fcc Rh and O₂ molecules.", "Our list of phases has no other structure of this formula, so none was compared.", "Its gap is called direct or indirect in the zone of the magnetic cell, which is twice as large as the crystal's primitive cell and folds its bands.", "Without a U, the gap in r²SCAN+rVV10 of a compound with moments on an open d shell can be several times too narrow.", "The calculation leaves out spin–orbit coupling, which is strong on Rh, and can change or remove the moments, and with them the order and any gap.", "r²SCAN+rVV10 can choose the wrong magnetic order, or give one to a crystal that really has none."], "structure": {"cell": {"a": 6.182, "b": 11.489, "c": 4.552}, "sites": [["Cs", "4g", 0.399, 0.2361, 0], ["Rb", "2a", 0, 0, 0], ["Rh", "2c", 0, 0.5, 0], ["O", "4g", 0.2431, 0.5995, 0]], "relaxed_in": "r²SCAN+rVV10", "before_relaxation": {"source": "a calculated one from the Alexandria database", "space_group": "Pnnm", "cell": {"a": 6.328, "b": 12.008, "c": 4.703}, "sites": [["Cs", "4g", 0.4308, 0.2231, 0], ["Rb", "2a", 0, 0, 0], ["Rh", "2c", 0, 0.5, 0], ["O", "4g", 0.2333, 0.6012, 0]]}}, "values": {"formation_energy_eV_per_atom": -1.04, "energy_above_hull_meV_per_atom": 52, "cohesive_energy_eV_per_atom": 3.36, "band_gap_eV": 1.7, "gap_is_direct": false, "least_direct_gap_eV": 1.73, "density_g_per_cm3": 4.99, "volume_Å3_per_atom": 26.95, "magnetic_order": "antiferromagnetic", "kind_of_order_is_decided_in_this_method": true, "net_moment_μB_per_formula_unit": 0.0, "dimensions_of_bonding": 3, "is_polar": false, "nearest_neighbours_Å": {"Rh–O": 1.89, "Cs–O": 2.9, "Rb–O": 3.0}, "neighbours": {"Cs": "3 O (2 at 2.90 and 1 at 2.91 Å) [CsO₃, with angles of 103 and 126°]", "Rb": "4 O at 3.00 Å [RbO₄ square, angles 81 to 99°]", "Rh": "2 O at 1.89 Å (180° apart)", "O": "1 Rh at 1.89 Å, 3 Cs (2 at 2.90 and 1 at 2.91 Å) and 2 Rb at 3.00 Å [ORhCs₃Rb₂ octahedron, angles 77 to 103°]"}, "shortest_distances_of_other_pairs_Å": {"Cs–Rh": 3.6, "Cs–Rb": 3.67, "Rb–Rh": 3.84, "Cs–Cs": 3.85}, "lowest_mixture_of_other_formulas": [{"formula": "Cs2O", "space_group": "R-3m", "share_of_atoms": 0.333, "formation_energy_eV_per_atom": -1.195, "structure_is_from": "the Materials Project"}, {"formula": "Rb3RhO2", "space_group": "Pnma", "share_of_atoms": 0.333, "formation_energy_eV_per_atom": -1.074, "structure_is_by_analogy": true}, {"formula": "Cs4RhO4", "space_group": "C2/m", "share_of_atoms": 0.25, "formation_energy_eV_per_atom": -1.342, "structure_is_by_analogy": true}, {"formula": "Rh", "share_of_atoms": 0.083}], "energy_above_that_mixture_meV_per_atom": 52}, "notes_on_the_results": {"on_the_method": {"known_error": "On compounds with a large volume per atom in our tests, it missed measured formation enthalpies by 0.06 eV per atom and volumes by 1.7% on average. Its competing phases and elements may have used any of our builds. Put on one zero, their energies agreed within 0.13 meV per atom in nine of ten, but about one magnetic run in fifty ended in another state."}}, "run_times": {"relaxation_and_ground_state": ["The learned potential PET-MAD, first guess at the structure, which DFT may not use (12 atoms): 20 s on 4 vCPUs (AMD EPYC).", "r²SCAN+rVV10 single point, 5 runs (12 atoms): from 6 s (36 k-points, light settings) to 9 s (32 k-points, spin-polarised, light settings) on 4 vCPUs (AMD EPYC), summing to 39 s.", "r²SCAN+rVV10 single point, 8 runs (spin-polarised): from 4 s to 31 s (both of those: 24 atoms, 16 k-points, light settings) on 16 vCPUs, summing to 1.7 min.", "r²SCAN+rVV10 relaxation (12 atoms, 36 k-points, spin-polarised, 6 steps): 11 s on 16 vCPUs (Intel Xeon).", "r²SCAN+rVV10 single point with band energies, 6 runs (24 atoms, 72 k-points, spin-polarised): from 19 s (bands at 10 k-points) to 93 s (bands at 56 k-points) on 16 vCPUs, summing to 3.5 min.", "Together these used 90 vCPU-minutes."]}}